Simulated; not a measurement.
{"formula": "BaCuN", "space_group": "C2/c", "property": "surface energy and work function", "of": {"face": "(0 0 1)", "termination": "half a plane of Ba, with Ba at 1.12 Å and N at 1.34 Å beneath it as cut"}, "method": {"name": "r²SCAN on a slab", "program": "dft", "known_error": "In our r²SCAN tests, work functions were 0.2 eV too low on average and up to 0.7 (37 faces of 16 crystals), and five elements' mean surface energies within 21% of measurement; compounds' are untested."}, "notes": ["The surface stress is rough: in our test on one face of a metal, it went from 0.8 to 1.9 N/m with the mesh and the thickness.", "The cut leaves half of one plane on each side, and a face that ends in a whole plane can have very different values.", "The cut breaks 17.4 Ba–Cu (3.30 to 3.52 Å) and 10.0 Ba–N (2.80 to 2.85 Å) bonds per nm², for the two new faces together.", "The slab is bare and stoichiometric. A learned potential (PET-OMat) chose its cut and starting positions, from which r²SCAN relaxed it. A reconstruction may have been missed, and no other thickness was tried."], "caution": "Some of these results are doubtful; see the notes after them.", "structure": {"cell": {"a": 14.402, "b": 5.574, "c": 9.494, "beta": 102.79}, "sites": [["Ba", "4e", 0, 0.2827, 0.25], ["Ba", "8f", 0.1684, 0.2383, 0.6292], ["Cu", "4c", 0.25, 0.25, 0], ["Cu", "8f", 0.0743, 0.2315, 0.9413], ["N", "4a", 0, 0, 0], ["N", "8f", 0.1587, 0.457, 0.8942]], "relaxed_in": "r²SCAN", "starting_structure": "a measured one from the Crystallography Open Database", "slab": {"atoms": 72, "thickness_A": 18.5, "surface_cell": {"a": 5.57, "b": 14.4, "gamma": 90.0}}}, "values": {"surface_energy_J_per_m2": 0.68, "work_function_eV": 2.02, "tensile_surface_stress_averaged_over_directions_N_per_m": 0.4, "outer_atoms_move_out_from_slab_middle_A": {"Ba": -0.01}}, "ground_state": {"method": "r²SCAN", "program": "dft", "energy_above_hull_meV_per_atom": 0, "magnetic_order": "none"}, "notes_on_the_results": {"notes": ["Those differ slightly, which adds to the error of any difference between the runs, and can by itself fail a check.", "Another cut of this face gives 0.74 J/m², as the mean of its two sides.", "The remaining notes are on the crystal's structure and ground state.", "The ground state's bands, in r²SCAN, touch or overlap only slightly, and that functional can close a real gap."]}, "run_times": {"this_property": ["The learned potential PET-OMat, first guess at the structure, which DFT may not use (18 atoms): 10 s on 4 vCPUs (AMD EPYC).", "The learned potential PET-OMat, screening and relaxations of candidate slabs, 4 runs: from 73 s (at most 112 atoms, 1 face) to 10 min (at most 112 atoms, 15 faces) on 16 vCPUs, summing to 15 min.", "r²SCAN relaxation in a fixed cell, 5 runs (cell with vacuum): from 46 s (36 atoms, 28 k-points, 5 steps) to 2.2 min (72 atoms, 21 k-points, 5 steps) on 16 vCPUs (AMD EPYC), summing to 6.1 min.", "r²SCAN single point, 7 runs: from 33 s (18 atoms, 600 k-points) to 3.7 min (36 atoms, 70 k-points, cell with vacuum) on 16 vCPUs, summing to 12 min.", "r²SCAN single point (18 atoms, 490 k-points): 6.7 min on 4 vCPUs (Intel Xeon Platinum 8124M).", "r²SCAN single point (72 atoms, 40 k-points, cell with vacuum): 16 min on 16 vCPUs (AMD EPYC).", "r²SCAN single point with band energies (36 atoms, 60 k-points, bands at 18 k-points, cell with vacuum): 3.5 min on 16 vCPUs (Intel Xeon).", "Together these used 15 vCPU-hours.", "These runs were for 5 cuts of its faces together."]}}